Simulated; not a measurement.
{"formula": "Li2PaSn3Se6", "space_group": "C2/m", "property": "Bader charges", "method": {"name": "r²SCAN+rVV10, with Bader's analysis of the density", "program": "our DFT code", "known_error": "In our tests on over 100 crystals, our DFT code's and VASP's mean charges of an element differed by 0.01 e in the median, and by about 0.3 e at most, in perchlorates, where our DFT code's match a calculation with all the electrons."}, "notes": ["A Bader charge is not an oxidation state: in a salt it's usually smaller, and in an alloy it also counts how the atoms share the space.", "Our own script averages the atoms' charges, and gives any maximum of the density on a bond between two like atoms of a non-metal or metalloid to those atoms.", "The values leave out spin–orbit coupling.", "The remaining notes are on the crystal's structure and ground state.", "Few compounds of Pa have been made, so a missing competing phase is likelier than usual.", "A partly filled 5f shell has several states in r²SCAN, and a calculation can end in one that is up to 0.1 eV per atom above the lowest, with another gap and another ranking of the magnetic orders.", "r²SCAN puts the filled 5f levels of protactinium too high and the empty ones too low, so the real gap may be much wider than r²SCAN's.", "With spin–orbit coupling a gap in r²SCAN+rVV10 is usually too narrow, so it needn't be nearer the real one than the gap without.", "r²SCAN+rVV10 can choose the wrong magnetic order, or give one to a crystal that really has none."], "caution": "The crystal's structure or ground state is in some doubt; see the notes after the results.", "values": {"mean_charges_e": {"Li": 0.91, "Pa": 2.03, "Sn": 0.97, "Se": -1.13}, "mean_basin_volumes_Å3": {"Li": 4.3, "Pa": 21.5, "Sn": 23.3, "Se": 34.4}}, "structure": {"cell": {"a": 7.105, "b": 12.345, "c": 7.348, "beta": 108.2}, "sites": [["Li", "4g", 0, 0.3242, 0], ["Pa", "2a", 0, 0, 0], ["Sn", "2d", 0, 0.5, 0.5], ["Sn", "4h", 0, 0.1641, 0.5], ["Se", "4i", 0.2445, 0, 0.7542], ["Se", "8j", 0.2438, 0.1632, 0.2306]], "relaxed_in": "r²SCAN+rVV10", "starting_structure": "a calculated one from the Alexandria database"}, "ground_state": {"method": "r²SCAN+rVV10", "program": "our DFT code", "energy_above_hull_meV_per_atom": 65, "magnetic_order": "antiferromagnetic", "kind_of_order_is_decided_in_this_method": false}, "notes_on_the_results": {"notes": ["The remaining notes are on the crystal's structure and ground state.", "The ground state's moments on protactinium are the spins alone, without the orbital moments that spin–orbit coupling brings. The real moments on protactinium, and their order, may be quite different, or they may vanish.", "The magnetic order is undecided, since the lowest states are too close to rank with confidence. The spins lie 7.1 Å or more apart and hardly couple, so they would be paramagnetic at all but the lowest temperatures.", "The gap depends on the order: in r²SCAN+rVV10 and on the same k-points, another state, with a net moment of 1.0 μB per formula unit, has a gap that is 0.09 eV narrower.", "The ground state's band edges weren't searched for again with spin–orbit coupling, so its gap with that may be too wide."]}, "run_times": {"this_property": ["Our DFT code, r²SCAN+rVV10 single point with Bader charges (24 atoms, 80 k-points, spin-polarised): 1.7 min on 16 vCPUs (Intel Xeon)."]}}